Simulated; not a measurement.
{"formula": "Tl2CdSnCl6", "space_group": "R-3", "property": "relaxed structure and formation energy", "method": {"name": "r²SCAN+rVV10", "program": "our DFT code"}, "notes": ["A learned potential took the relaxation's first steps, and DFT finished it. No distortion of lower symmetry was looked for, except any that an order of spins or orbitals brings, so the crystal may be unstable against one.", "The values with spin–orbit coupling rest on a further run, with no atom moved. All the others leave it out. In our tests on six compounds, our DFT code and VASP differed by 0.01 eV per atom on average in the coupling's effect on the formation energy.", "The hull is built from a list of measured and predicted phases of these elements, in the same method. Most of those were relaxed by a learned potential and then loosely by DFT, which in a few left the potential's cell as it was.", "Without spin–orbit coupling, which lowers free atoms of Tl, Pb, Bi and Po, the cohesive energy is too high.", "The formation energy is relative to hcp Tl, hcp Cd, grey Sn and Cl₂ molecules.", "Our list of phases has no other structure of this formula, so none was compared.", "Without spin–orbit coupling, the gap in r²SCAN+rVV10 of a halide of Tl or Pb is typically about 10% too narrow."], "caution": "Some of these results are doubtful; see the notes after them.", "values": {"formation_energy_eV_per_atom": -1.259, "energy_above_hull_meV_per_atom": 49, "cohesive_energy_eV_per_atom": 3.0, "band_gap_eV": 2.57, "gap_is_direct": false, "least_direct_gap_eV": 3.09, "density_g_per_cm3": 4.89, "volume_Å3_per_atom": 28.95, "magnetic_order": "none", "formation_energy_with_spin_orbit_eV_per_atom": -1.217, "band_gap_with_spin_orbit_eV": 2.54, "least_direct_gap_with_spin_orbit_eV": 3.06, "dimensions_of_bonding": 3, "is_polar": false, "nearest_neighbours_Å": {"Cd–Cl": 2.61, "Sn–Cl": 2.79, "Tl–Cl": 3.18}, "neighbours": {"Tl": "6 Cl (3 at 3.18 and 3 at 3.42 Å) [3 more Cl at 3.96 Å]", "Cd": "6 Cl at 2.61 Å [CdCl₆ octahedron]", "Sn": "6 Cl at 2.79 Å [SnCl₆ octahedron, angles 84 to 96°]", "Cl": "1 Cd at 2.61 Å, 1 Sn at 2.79 Å (Cd–Cl–Sn 153°) and 2 Tl at 3.18 and 3.42 Å"}, "lowest_mixture_of_other_formulas": [{"formula": "TlCdCl3", "space_group": "Pnma", "share_of_atoms": 0.5, "formation_energy_eV_per_atom": -1.38, "structure_is_from": "the Materials Project"}, {"formula": "TlSn2Cl5", "space_group": "I4/mcm", "share_of_atoms": 0.32, "formation_energy_eV_per_atom": -1.239, "structure_is_by_analogy": true}, {"formula": "Tl3SnCl5", "space_group": "P4_1", "share_of_atoms": 0.18, "formation_energy_eV_per_atom": -1.229, "structure_is_by_analogy": true}], "energy_above_that_mixture_meV_per_atom": 49}, "structure": {"cell": {"a": 7.581, "c": 17.45}, "sites": [["Tl", "6c", 0, 0, 0.2373], ["Cd", "3a", 0, 0, 0], ["Sn", "3b", 0, 0, 0.5], ["Cl", "18f", 0.02, 0.4281, 0.7515]], "relaxed_in": "r²SCAN+rVV10", "before_relaxation": {"source": "a calculated one from the Alexandria database", "space_group": "R3", "cell": {"a": 7.582, "c": 18.744}, "sites": [["Tl", "3a", 0, 0, 0], ["Tl", "3a", 0, 0, 0.4989], ["Cd", "3a", 0, 0, 0.7235], ["Sn", "3a", 0, 0, 0.224], ["Cl", "9b", 0.0018, 0.4239, 0.4635], ["Cl", "9b", 0.0994, 0.7454, 0.3013]]}}, "notes_on_the_results": {"notes": ["The crystal's relaxation moved far from the starting structure.", "The crystal's relaxation began in space group R3 with 10 atoms in the primitive cell, and ended within 0.03 Å of the higher symmetry of space group R-3.", "Through its 6 Cl, Tl shares a face with 1 Cd, edges with 3 Tl and 3 Sn, and corners with 3 Cd. Through its 6 Cl, Cd shares faces with 2 Tl, and corners with 6 Tl and 6 Sn. Through its 6 Cl, Sn shares edges with 6 Tl, and corners with 6 Cd.", "No moments survive from a start with parallel spins.", "The band gap is indirect, from the zone-boundary point k = (0, 0.5, 1) to the zone-boundary point k = (0.5, 0, 0.5). The least direct gap lies at the zone-boundary point k = (0.5, 0, 0.5). Here k is in the reciprocal axes of the conventional cell."], "on_the_method": {"known_error": "On compounds with a large volume per atom in our tests, it missed measured formation enthalpies by 0.06 eV per atom and volumes by 1.7% on average. Its competing phases and elements may have used any of our builds. Put on one zero, their energies agreed within 0.13 meV per atom in nine of ten, but about one magnetic run in fifty ended in another state."}}, "run_times": {"relaxation_and_ground_state": ["The learned potential PET-MAD, first guess at the structure, which DFT may not use (10 atoms): 17 s on 4 vCPUs (AMD EPYC).", "Our DFT code, r²SCAN+rVV10 single point, 2 runs (10 atoms, 3×3×3 k-mesh): 6 s and 7 s (spin-polarised) on 4 vCPUs (AMD EPYC).", "Our DFT code, r²SCAN+rVV10 relaxation (10 atoms, 3×3×3 k-mesh, 10 steps): 28 s on 4 vCPUs (Intel Xeon).", "Our DFT code, r²SCAN+rVV10 relaxation, 2 runs (10 atoms): 7 s (50 k-points, 3 steps) and 11 s (5×5×5 k-mesh, 2 steps) on 16 vCPUs (Intel Xeon).", "Our DFT code, r²SCAN+rVV10 single point with band energies (10 atoms, 50 k-points, bands at 42 k-points): 8 s on 16 vCPUs (Intel Xeon).", "Our DFT code, r²SCAN+rVV10 single point with band energies (10 atoms, 50 k-points, bands at 29 k-points): 9 s on 4 vCPUs (AMD EPYC).", "Our DFT code, r²SCAN+rVV10+SOC single point with band energies (10 atoms, 3×3×3 k-mesh, bands at 8 k-points): 9 s on 16 vCPUs (Intel Xeon).", "Together these used 14 vCPU-minutes."]}}